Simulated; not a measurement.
{"formula": "Sc2GaGe", "space_group": "Amm2", "property": "orbital make-up of the electronic states", "method": {"name": "r²SCAN, with Löwdin's projections of the states", "program": "our DFT code", "known_error": "In our tests on 61 crystals, our DFT code and VASP agreed within 0.05 eV on a centre and 1 point on a share nine times in ten, but another choice of orbitals often changes a share by 10 to 60% of itself, and typically moves a centre by 0.1 eV, or by 0.3 for an early metal's d and 0.7 for a metal's p."}, "notes": ["Our DFT code projects the states on free atoms' orbitals, made orthogonal by Löwdin's method, and our own script averages over energy, so counts and shares are approximate.", "A shell's centre is the mean energy of the middle 80% of its filled states, over all its element's atoms, and its marks are the means around their 10% and 90% points. Its count includes its share of the bonds, so a formally empty shell has one too.", "Energies are from the Fermi level, and states are counted down to −17 eV. A shell may have gaps between its marks, so its centre is a mean and needn't be a level. Weight in a distant band can pull a mark far out, and the centre too.", "Densities of states are of both spins, and are converged to about 5%, except beside narrow peaks and in dips. Those at the Fermi level are averaged over about 0.1 eV, so beside a steep edge they take in its tail.", "The rest of the states lies in shells that aren't named, such as most elements' outer s, or in no orbital, as between the atoms. Most metals' empty p shells aren't projected on, so their neighbours' counts and shares take in part of that weight.", "The d shell of Sc is wide enough to take in part of the neighbours' states, so its weight in the filled states and at the Fermi level can be too high."], "values": {"filled_shells": {"Sc 3d": {"electrons_per_atom": 1.8, "centre_eV": -1.59, "lower_mark_eV": -5.5, "upper_mark_eV": -0.2}, "Ga 4s": {"electrons_per_atom": 1.2, "centre_eV": -6.49, "lower_mark_eV": -10.0, "upper_mark_eV": -2.7}, "Ga 4p": {"electrons_per_atom": 2.5, "centre_eV": -2.53, "lower_mark_eV": -7.5, "upper_mark_eV": -0.7}, "Ge 4s": {"electrons_per_atom": 1.3, "centre_eV": -8.79, "lower_mark_eV": -10.4, "upper_mark_eV": -4.9}, "Ge 4p": {"electrons_per_atom": 3.2, "centre_eV": -2.79, "lower_mark_eV": -6.0, "upper_mark_eV": -1.2}}, "states_at_the_fermi_level_per_eV_per_atom": 0.61, "mean_states_per_eV_per_atom_in_ranges_from_the_fermi_level": {"−1.5 to 0 eV": 0.55, "−0.3 to 0 eV": 0.68, "0 to 0.3 eV": 0.55, "0 to 1.5 eV": 0.54}, "shares_at_the_fermi_level_percent": {"Sc 3d": 76, "Ga 4p": 11, "Ge 4p": 7, "the rest": 5}, "states_at_the_fermi_level_per_eV_per_atom_of_its_element": {"Sc 3d": 0.94, "Ga 4s": 0.011, "Ga 4p": 0.28, "Ge 4s": 0.007, "Ge 4p": 0.16}}, "structure": {"cell": {"a": 3.801, "b": 4.049, "c": 10.104}, "sites": [["Sc", "2a", 0, 0, 0], ["Sc", "2b", 0.5, 0, 0.2755], ["Ga", "2a", 0, 0, 0.7224], ["Ge", "2b", 0.5, 0, 0.5542]], "relaxed_in": "r²SCAN", "starting_structure": "a calculated one, made by putting other elements into a structure from the Materials Project or the Crystallography Open Database and relaxing it with the learned potential PET-OMat"}, "ground_state": {"method": "r²SCAN", "program": "our DFT code", "energy_above_hull_meV_per_atom": 1, "magnetic_order": "none"}, "notes_on_the_results": {"notes": ["Within 1.5 eV of the Fermi level the density of states, per eV and atom and averaged over about 0.1 eV, is highest (0.98) at the lower end of that range. Within 1.5 eV of the Fermi level it is lowest (0.30) at −0.90 eV."]}, "run_times": {"this_property": ["Our DFT code, r²SCAN single point with density of states (4 atoms, 900 k-points, 5,508-point k-mesh for the density of states): 20 s on 16 vCPUs (AMD EPYC)."]}}